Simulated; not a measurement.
{"formula": "Y2W2Si2C", "space_group": "C2/m", "property": "optical response and colour of a metal", "method": {"name": "r²SCAN", "program": "dft", "known_error": "In our tests on 21 metals, its reflectance near 633 nm missed the measured one by 4 percentage points in the median, but by 19 to 28 in copper, TiN and AuAl₂, and in an earlier test by 38 in VN."}, "notes": ["The spectrum is that of independent particles, without local fields or spin–orbit coupling. The free electrons' damping isn't calculated, but taken as 0.1 eV. The transitions between bands are smeared by 0.1 eV, and their lifetimes, which would smooth peaks and dips, are left out.", "A reflectance is a flat surface's at normal incidence, and the colour is that of its mirror reflection in daylight. They and ε are means over polarisations. The film is free-standing and has that mean ε, and the sunlight is AM1.5G. The sphere is far smaller than the wavelength, and a value for a range is a mean over photon energy.", "The lowest plasmon is taken as the first energy at which ε₁ rises through zero with an ε₂ under 2, or under 5 if that zero is sharp. The strongest peak of energy loss can lie far higher. Over 8 eV ε₁ often grazes zero, so the plasmon can be many eV wide, and another zero could have counted. Its energy hasn't been tested against measurement."], "structure": {"cell": {"a": 11.043, "b": 3.838, "c": 7.117, "beta": 125.39}, "sites": [["Y", "4i", 0.4247, 0, 0.7028], ["W", "4i", 0.2074, 0, 0.0833], ["Si", "4i", 0.1321, 0, 0.6632], ["C", "2a", 0, 0, 0]], "relaxed_in": "r²SCAN", "starting_structure": "a calculated one from the Open Quantum Materials Database"}, "values": {"unscreened_plasma_energy_of_free_electrons_eV": 2.63, "least_unscreened_plasma_energy_over_polarisations_eV": 2.44, "polarisation_of_plasmon_and_onset": "in the direction in which the crystal conducts best", "lowest_plasmon_eV": 18.13, "interband_onset_eV": null, "reflectance_percent": {"450 nm": 46, "550 nm": 47, "633 nm": 47, "650 nm": 47}, "permittivity_at_633_nm": {"ε1": 5.7, "ε2": 17}, "interband_ε2": {"0.5 eV": 46, "0.75 eV": 32, "1 eV": 25, "1.25 eV": 24, "1.5 eV": 22, "2 eV": 17, "3 eV": 13, "5 eV": 9.7}, "colour_CIELAB": {"L*": 74, "a*": -2, "b*": 1, "C*": 2}, "sunlight_absorbed_by_an_opaque_piece_percent": 49, "daylight_through_a_10_nm_film_percent": 26, "width_of_hyperbolic_range_eV": 0.0, "absorption_of_a_small_sphere_in_water_um2_per_um3": {"400 to 700 nm": 14, "700 to 1350 nm": 5.4}, "mean_interband_ε2_from_800_to_2500_nm": 28}, "ground_state": {"method": "r²SCAN", "program": "dft", "energy_above_hull_meV_per_atom": 0, "magnetic_order": "none"}, "notes_on_the_results": {"notes": ["The free electrons' plasma energy is 2.63 eV (2.8 at 8° from a, 2.7 nearly perpendicular to the ab plane and 2.4 along b). The plasmon is given for light polarised in the direction in which the crystal conducts best. That polarisation's ε₁ first rises through zero at 0.37 eV, but with an ε₂ of 65 that is too damped to count as a plasmon. The lowest zero that is sharp, or has little loss, is the plasmon at 18.13 eV.", "For light polarised in the direction in which the crystal conducts best, the ε₂ of the transitions between bands is already over 1 at 0.3 eV, the lowest energy that is looked at, so no onset is given. A clear window, in which it stays under 1 just above the plasmon, is looked for only where the plasmon lies under 5 eV.", "At 633 nm, depending on the polarisation, the reflectance runs from 42 to 50%, a contrast of 8 points.", "The absorption of a small sphere of it in water has no strong, clear peak between 0.5 and 5 eV, but rises to 46 μm² per μm³ by 5 eV. The sphere's plasmon needs ε₁ near −3.5 and a small ε₂.", "From 5.38 eV to 6.51 eV, ε₁ is negative for one polarisation and positive for another, and that is the widest of several such stretches. But to count as hyperbolic it has to be larger in size than ε₂ in both, and no such range is 0.05 eV wide. Within that stretch it comes nearest at 6.16 eV, where ε is −0.75 + 7.0i along b and 1.2 + 7.9i at 10° from a."]}, "run_times": {"this_property": ["r²SCAN single point with independent-particle optics (7 atoms, 480 k-points, 57 empty bands, k·p interpolation between the k-points): 14 min on 4 vCPUs (AMD EPYC)."]}}